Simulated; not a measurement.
{"formula": "Y4PtTe3", "space_group": "Cmmm", "property": "band gap", "method": {"name": "HSE06, without phonons or spin–orbit coupling", "program": "dft", "known_error": "In our tests HSE06 closed several narrow gaps, of up to 0.3 eV, and an optical one of 0.75 eV. A zero can also be false where the real crystal has a lower symmetry."}, "notes": ["The calculation keeps the crystal's symmetry, so it could miss a gap that needs orbitals or charges to order, or atoms to pair."], "structure": {"cell": {"a": 8.827, "b": 12.256, "c": 4.183}, "sites": [["Y", "4g", 0.2867, 0, 0], ["Y", "4j", 0, 0.2657, 0.5], ["Pt", "2c", 0.5, 0, 0.5], ["Te", "2d", 0, 0, 0.5], ["Te", "4e", 0.25, 0.25, 0]], "relaxed_in": "r²SCAN+rVV10", "starting_structure": "a calculated one from the Alexandria database"}, "values": {"band_gap_eV": 0.0, "band_gap_with_spin_orbit_eV": null}, "ground_state": {"method": "r²SCAN+rVV10", "program": "dft", "energy_above_hull_meV_per_atom": 46, "band_gap_eV": 0.0, "band_gap_with_spin_orbit_eV": 0.0, "magnetic_order": "none"}, "notes_on_the_results": {"notes": ["HSE06 with spin–orbit coupling wasn't run, since so plain a metal would have no gap with it either."]}, "run_times": {"this_property": ["HSE06 single point with band energies (8 atoms, 105 k-points, bands at 12 k-points): 37 s on 16 vCPUs (AMD EPYC).", "HSE06 single point (8 atoms, 105 k-points): 26 s on 16 vCPUs (AMD EPYC).", "Together these used 17 vCPU-minutes."]}}